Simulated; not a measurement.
{"formula": "Zn2NiSeO6", "space_group": "C2/c", "property": "band gap and magnetic moments under pressure", "method": {"name": "r²SCAN+U (U = 2.4 eV on Ni), from cells of slightly less and more volume with the shape and atoms relaxed, at 0 K", "program": "dft", "known_error": "In our tests of r²SCAN on nine mostly stiff crystals without moments, the gap's dE/d ln V was on average 1.0 eV from the measured one and its dE/dP 7 meV per GPa, though a soft crystal's error per GPa can be many times that, and those tests say nothing of a magnet's slopes."}, "notes": ["The remaining notes are on the crystal's structure and ground state.", "In our tests on oxides of divalent Mn or Ni, the gap in r²SCAN with a U was mostly too narrow, by up to 1.8 eV.", "r²SCAN+U can choose the wrong magnetic order, or give one to a crystal that really has none."], "caution": "The crystal's structure or ground state is in some doubt; see the notes after the results.", "structure": {"cell": {"a": 9.399, "b": 8.744, "c": 5.152, "beta": 96.38}, "sites": [["Zn", "8f", 0.1832, 0.0987, 0.2902], ["Ni", "4e", 0, 0.4155, 0.25], ["Se", "4e", 0, 0.76, 0.25], ["O", "8f", 0.1024, 0.2556, 0.061], ["O", "8f", 0.1089, 0.3994, 0.6245], ["O", "8f", 0.1202, 0.1017, 0.6419]], "relaxed_in": "r²SCAN+U (U = 2.4 eV on Ni)", "starting_structure": "a calculated one from the Alexandria database"}, "values": {"gap_slope_with_pressure_meV_per_GPa": 27.1, "gap_slope_with_log_volume_eV": -4.42, "least_direct_gap_slope_with_log_volume_eV": -3.81, "log_moment_slope_with_log_volume": -0.01, "hydrostatic_bulk_modulus_GPa": 164}, "ground_state": {"method": "r²SCAN+U", "program": "dft", "energy_above_hull_meV_per_atom": 35, "band_gap_eV": 1.37, "magnetic_order": "ferromagnetic", "kind_of_order_is_decided_in_this_method": false}, "notes_on_the_results": {"notes": ["With 2% less and more volume (steps of 0.02 in ln V), and the shape and atoms relaxed, in the same magnetic order, the pressure changes by +3.41 and −3.13 GPa, which is a bulk modulus of 164 GPa. Each 1% of volume changes a by 0.43%, b by 0.31% and c by 0.27%, and the angles too.", "The r²SCAN+U gap changes by +89 meV when squeezed and by −87 meV when stretched, so dE/d ln V is −4.42 eV and dE/dP is 27.1 meV per GPa.", "The least direct gap changes by +76 meV when squeezed and by −76 meV when stretched, so its dE/d ln V is −3.81 eV and its dE/dP is 23.3 meV per GPa.", "The integral of the spin density's size, which is 0.21 μB per atom, changes by +0.03% when squeezed and by −0.03% when stretched, so d ln m/d ln V is −0.01. The net moment doesn't change.", "The remaining notes are on the crystal's structure and ground state.", "The magnetic order is undecided, since the lowest states are too close to rank with confidence.", "The gap depends on the order: in r²SCAN+U and on the same k-points, another state, with opposed spins and no net moment, has a gap that is 0.14 eV wider."]}, "run_times": {"this_property": ["r²SCAN+U relaxation in a fixed cell, 7 runs (20 atoms, 180 k-points, spin-polarised): from 32 s (2 steps) to 59 s (5 steps) on 16 vCPUs, summing to 5.5 min.", "r²SCAN+U single point with band energies, 3 runs (20 atoms, 180 k-points, spin-polarised): from 21 s (bands at 51 k-points) to 25 s (bands at 59 k-points) on 16 vCPUs (AMD EPYC), summing to 67 s.", "Together these used 1.8 vCPU-hours."]}}